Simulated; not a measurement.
{"material": "amorphous Si₇₃P₂₇ oxide", "family": "silicate glasses and oxynitrides", "design": {"base": "Si", "second": "P", "second_percent": 27, "third": null, "third_percent": 0, "fourth": null, "fourth_percent": 0, "nitrogen": 0}, "nominal_atomic_percent": {"O": 68.1, "P": 8.61, "Si": 23.29}, "method": "One cell of this glass, which learned potentials quenched from the melt and DFT then relaxed. One cell's values scatter about the glass's. Springs kept the hot anions from pairing. So fast a quench leaves more disorder than a real glass has, and the composition may really crystallise or unmix. VASP then calculated the cells in r²SCAN+rVV10 at one k-point, without spin. A cell counts as relaxed if no force is over 0.15 eV/Å. A learned potential proposes how the ions follow a strain or a field, and directions in which it slides are pinned. That can leave one cell's modulus a fifth too high. The moduli are Voigt's averages, an upper bound. Neighbours are counted within 1.32 times the cation's usual distance to its three nearest anions, and their means are over the cations. The mean bond length averages each kind of bond's median. The formation energy is from the elements' crystals and molecules, whose runs had their own cutoff and k-meshes, with no correction. The electrons' responses are plain r²SCAN's. The spectrum is of independent electrons on a finer mesh, with the empty bands raised by HSE06's shift. Tauc's line is fitted where α is 30,000 to 200,000 per cm, and no gap is given where it ends well below the cells' lowest transitions. The index is at 633 nm, from ε∞ in a finite field, with that spectrum's dispersion.", "check_against_measurements": {"summary": "Against measurements on dense films and bulk glasses of oxides and oxynitrides, this method's mean error, and its root-mean-square error in a change, were: density 1% low and 5% (45 cases); Young's modulus 18% low and 21% (29 cases); index 1% high and 3% (34 cases); dielectric constant κ 3% low and 37% (76 cases); Tauc gap 13% low and 23% (31 cases, and 1 with no value). Over amorphous materials of all sorts, they were 1% high and 2% for 50 bond lengths, and 1% high and 13% for 53 coordination numbers. No formation energy or thermal conductivity was compared.", "properties": {"density": {"bar": "met", "least_change_taken_as_resolved": "12%"}, "Young's modulus": {"bar": "missed, with an error in a change of 21% (23% among films), against a bar of 11% and 64% for predicting no change", "least_change_taken_as_resolved": "26%"}, "refractive index": {"bar": "missed, with an error in a change of 4.1% among films, against a bar of 3.5% and 19% for predicting no change", "least_change_taken_as_resolved": "7%"}, "dielectric constant κ": {"bar": "missed, with an error in a change of 37% (45% among films), against a bar of 15% and 90% for predicting no change", "least_change_taken_as_resolved": "57%"}, "Tauc gap": {"bar": "missed, with an error in a change of 23%, against a bar of 9% and 39% for predicting no change", "least_change_taken_as_resolved": "26%"}, "mean bond length": {"bar": "missed, with an error in a change of 2.7% among films, against a bar of 2% and 22% for predicting no change", "least_change_taken_as_resolved": "4%"}, "mean coordination number": {"bar": "missed, with an error in a change of 13% (15% among films), against a bar of 10% and 69% for predicting no change", "least_change_taken_as_resolved": "17%"}}}, "atoms_in_the_cell": {"O": 66, "P": 8, "Si": 23}, "density_g_per_cm3": 2.491, "youngs_modulus_gpa": 75.462, "mean_coordination": 4.097, "mean_bond_length_angstrom": 1.6, "formation_energy_ev_per_atom": -2.735, "static_dielectric_constant": 4.699, "refractive_index": 1.52, "tauc_gap_ev": 7.158, "bulk_modulus_gpa": 44.966, "shear_modulus_gpa": 30.919, "electronic_dielectric_constant": 2.285, "hse06_gap_between_levels_at_gamma_ev": 4.875, "failures": [], "structure_from_the_learned_potential": {"cubic_cell_side_angstrom": 10.892, "positions_angstrom": {"O": [[2.397, 7.952, 0.669], [1.754, 10.839, 10.066], [9.382, 5.706, 2.391], [9.094, 5.601, 10.578], [6.501, 8.003, 7.584], [4.928, 9.844, 6.988], [2.357, 3.824, 1.946], [2.313, 4.561, 7.943], [6.698, 0.794, 3.234], [2.523, 10.117, 5.766], [0.121, 9.293, 0.527], [2.117, 10.368, 3.127], [8.588, 3.693, 6.448], [8.983, 8.161, 3.161], [4.208, 5.378, 0.927], [5.634, 7.889, 2.539], [5.859, 4.335, 6.266], [4.643, 10.608, 4.66], [9.793, 8.181, 6.614], [2.742, 3.474, 10.622], [0.001, 5.133, 8.99], [8.653, 10.242, 7.731], [10.31, 6.496, 4.575], [9.044, 0.039, 5.134], [3.44, 4.036, 5.126], [7.347, 7.354, 0.404], [0.339, 6.799, 10.72], [0.215, 4.089, 6.636], [7.053, 5.754, 9.109], [1.995, 1.981, 4.11], [7.049, 9.726, 5.769], [3.249, 0.37, 7.929], [8.788, 7.827, 9.106], [4.399, 0.082, 10.356], [6.535, 3.745, 10.613], [4.058, 6.037, 6.795], [10.872, 9.297, 8.756], [10.834, 0.498, 3.545], [4.874, 7.802, 10.868], [8.979, 2.73, 10.301], [6.327, 9.749, 0.69], [8.975, 1.998, 3.45], [0.285, 4.408, 0.558], [7.269, 1.399, 6.534], [0.891, 6.584, 6.815], [3.32, 8.18, 3.863], [6.925, 3.016, 4.7], [10.089, 2.061, 8.096], [10.033, 0.463, 10.052], [4.594, 0.112, 1.941], [4.748, 4.517, 8.911], [0.401, 7.39, 2.42], [10.428, 2.011, 5.505], [4.494, 2.123, 3.576], [4.654, 2.91, 1.15], [6.32, 1.294, 0.423], [0.916, 8.531, 4.877], [3.103, 6.465, 9.371], [3.84, 1.647, 6.04], [3.252, 8.929, 9.223], [7.039, 3.087, 2.021], [5.492, 8.041, 5.262], [0.618, 2.414, 10.094], [6.857, 3.161, 8.119], [4.82, 5.931, 4.192], [1.212, 1.661, 1.556]], "P": [[10.6, 5.433, 10.479], [9.811, 6.934, 3.091], [5.367, 0.033, 0.626], [5.994, 8.823, 6.488], [9.801, 1.14, 4.428], [6.152, 2.821, 0.816], [3.508, 4.102, 0.964], [10.075, 1.988, 9.687]], "Si": [[3.625, 5.441, 8.246], [7.359, 2.257, 3.424], [3.131, 10.513, 9.295], [4.798, 7.525, 3.901], [8.015, 6.711, 9.967], [0.044, 7.467, 5.707], [9.971, 3.0, 6.755], [3.816, 0.026, 6.342], [1.335, 3.044, 0.6], [7.031, 3.119, 6.42], [3.407, 2.487, 4.744], [0.811, 7.895, 0.974], [1.437, 0.949, 3.005], [6.327, 4.322, 9.042], [0.278, 10.181, 10.075], [6.053, 8.084, 0.998], [7.962, 10.871, 6.41], [5.099, 0.626, 3.481], [9.472, 8.851, 8.038], [0.89, 5.17, 7.58], [4.611, 5.084, 5.574], [2.258, 9.292, 4.402], [3.391, 7.734, 10.295]]}}, "structure_relaxed_by_dft": {"cubic_cell_side_angstrom": 10.912, "positions_angstrom": {"O": [[2.425, 7.974, 0.664], [1.753, 10.889, 10.032], [9.483, 5.801, 2.354], [9.124, 5.609, 10.587], [6.503, 7.977, 7.554], [4.955, 9.835, 6.97], [2.367, 3.822, 1.946], [2.323, 4.558, 7.945], [6.718, 0.79, 3.205], [2.553, 10.158, 5.76], [0.16, 9.334, 0.526], [2.097, 10.374, 3.13], [8.573, 3.642, 6.455], [9.056, 8.218, 3.239], [4.181, 5.38, 0.895], [5.62, 7.904, 2.51], [5.859, 4.334, 6.257], [4.677, 10.622, 4.65], [9.808, 8.183, 6.639], [2.733, 3.456, 10.64], [0.059, 5.172, 9.067], [8.664, 10.253, 7.747], [10.365, 6.509, 4.589], [9.037, 0.08, 5.154], [3.445, 4.037, 5.116], [7.36, 7.362, 0.396], [0.337, 6.817, 10.815], [0.161, 4.116, 6.715], [7.089, 5.747, 9.12], [2.01, 1.968, 4.121], [7.082, 9.715, 5.776], [3.32, 0.373, 7.928], [8.795, 7.84, 9.123], [4.391, 0.093, 10.379], [6.539, 3.739, 10.627], [4.062, 6.044, 6.794], [10.887, 9.308, 8.779], [10.851, 0.521, 3.585], [4.892, 7.791, 10.847], [8.97, 2.714, 10.34], [6.313, 9.761, 0.66], [8.996, 2.027, 3.484], [0.273, 4.407, 0.582], [7.218, 1.365, 6.569], [0.89, 6.596, 6.858], [3.324, 8.2, 3.869], [6.901, 2.966, 4.715], [10.081, 2.055, 8.137], [10.05, 0.462, 10.082], [4.605, 0.111, 1.932], [4.757, 4.562, 8.942], [0.458, 7.487, 2.476], [10.457, 2.017, 5.544], [4.5, 2.117, 3.557], [4.666, 2.927, 1.143], [6.316, 1.296, 0.421], [0.935, 8.552, 4.941], [3.081, 6.491, 9.361], [3.896, 1.65, 6.029], [3.253, 8.961, 9.24], [7.046, 3.085, 2.02], [5.515, 8.064, 5.23], [0.587, 2.423, 10.125], [6.824, 3.155, 8.13], [4.822, 5.946, 4.192], [1.2, 1.658, 1.567]], "P": [[10.632, 5.458, 10.545], [9.877, 6.998, 3.116], [5.366, 0.035, 0.613], [6.014, 8.816, 6.467], [9.82, 1.166, 4.46], [6.159, 2.826, 0.812], [3.502, 4.097, 0.95], [10.071, 1.984, 9.724]], "Si": [[3.625, 5.456, 8.25], [7.374, 2.255, 3.424], [3.146, 10.548, 9.294], [4.8, 7.537, 3.886], [8.038, 6.713, 9.986], [0.049, 7.475, 5.739], [9.971, 2.995, 6.796], [3.862, 0.024, 6.333], [1.32, 3.043, 0.61], [7.005, 3.095, 6.433], [3.425, 2.486, 4.739], [0.842, 7.94, 1.007], [1.432, 0.944, 3.017], [6.332, 4.329, 9.061], [0.287, 10.21, 10.085], [6.056, 8.09, 0.971], [7.96, 10.883, 6.43], [5.118, 0.624, 3.468], [9.486, 8.863, 8.059], [0.892, 5.184, 7.629], [4.612, 5.089, 5.571], [2.258, 9.309, 4.413], [3.398, 7.749, 10.295]]}}, "run_times": ["melt and quench on the learned potential PET-MAD-S 1.6 (with VASP's single points, to correct its pressure), 6 runs (97 to 104 atoms): 3,441 to 6,828 s each on 4 vCPUs (AMD EPYC, Intel Xeon).", "r²SCAN+rVV10 relaxation in VASP, 6 runs (97 to 104 atoms): 239 to 1,671 s each on 16 vCPUs (AMD EPYC, Intel Xeon).", "r²SCAN response to a field in VASP, 4 runs (97 to 104 atoms): 677 to 2,007 s each on 16 vCPUs (AMD EPYC, Intel Xeon).", "r²SCAN+rVV10 force constants in VASP, 4 runs (97 to 104 atoms): 516 to 667 s each on 16 vCPUs (AMD EPYC, Intel Xeon).", "r²SCAN+rVV10 elastic constants in VASP, 6 runs (97 to 104 atoms): 818 to 1,326 s each on 16 vCPUs (AMD EPYC, Intel Xeon).", "HSE06 levels in VASP, 4 runs (97 to 104 atoms): 138 to 244 s each on 16 vCPUs (AMD EPYC, Intel Xeon).", "r²SCAN optical spectrum in VASP, 4 runs (97 to 104 atoms): 386 to 1,390 s each on 16 vCPUs (AMD EPYC).", "r²SCAN response to a field in VASP (again, by damped steps, as the Born charges had missed their sum rule) (97 atoms): 2,397 s on 16 vCPUs (AMD EPYC)."]}